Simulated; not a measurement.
{"formula": "Ta5W4", "space_group": "I4/mmm", "property": "optical response and colour of a metal", "method": {"name": "r²SCAN", "program": "dft", "known_error": "In our tests on 21 metals, its reflectance near 633 nm missed the measured one by 4 percentage points in the median, but by 19 to 28 in copper, TiN and AuAl₂, and in an earlier test by 38 in VN."}, "notes": ["The spectrum is that of independent particles, without local fields or spin–orbit coupling. The free electrons' damping isn't calculated, but taken as 0.1 eV. The transitions between bands are smeared by 0.1 eV, and their lifetimes, which would smooth peaks and dips, are left out.", "A reflectance is a flat surface's at normal incidence, and the colour is that of its mirror reflection in daylight. They and ε are means over polarisations. The film is free-standing and has that mean ε, and the sunlight is AM1.5G. The sphere is far smaller than the wavelength, and a value for a range is a mean over photon energy.", "The lowest plasmon is taken as the first energy at which ε₁ rises through zero with an ε₂ under 2, or under 5 if that zero is sharp. The strongest peak of energy loss can lie far higher. Over 8 eV ε₁ often grazes zero, so the plasmon can be many eV wide, and another zero could have counted. Its energy hasn't been tested against measurement."], "values": {"unscreened_plasma_energy_of_free_electrons_eV": 5.96, "least_unscreened_plasma_energy_over_polarisations_eV": 5.4, "polarisation_of_plasmon_and_onset": "along c", "lowest_plasmon_eV": 21.7, "interband_onset_eV": null, "reflectance_percent": {"450 nm": 50, "550 nm": 52, "633 nm": 54, "650 nm": 54}, "permittivity_at_633_nm": {"ε1": 0.74, "ε2": 21}, "interband_ε2": {"0.5 eV": 68, "0.75 eV": 51, "1 eV": 33, "1.25 eV": 26, "1.5 eV": 19, "2 eV": 20, "3 eV": 19, "5 eV": 17}, "colour_CIELAB": {"L*": 78, "a*": 0, "b*": 2, "C*": 2}, "sunlight_absorbed_by_an_opaque_piece_percent": 37, "daylight_through_a_10_nm_film_percent": 22, "width_of_hyperbolic_range_eV": 0.0, "absorption_of_a_small_sphere_in_water_um2_per_um3": {"400 to 700 nm": 12, "700 to 1350 nm": 5.2}, "mean_interband_ε2_from_800_to_2500_nm": 37}, "structure": {"cell": {"a": 9.734, "c": 3.226}, "sites": [["Ta", "2a", 0, 0, 0], ["Ta", "8i", 0.3267, 0, 0], ["W", "8h", 0.3308, 0.3308, 0]], "relaxed_in": "r²SCAN", "starting_structure": "a calculated one from the Alexandria database"}, "ground_state": {"method": "r²SCAN", "program": "dft", "energy_above_hull_meV_per_atom": 8, "magnetic_order": "none"}, "notes_on_the_results": {"notes": ["The DFT code found the electrons' ground state again for the spectrum, with its own PAW datasets, at the structure that an earlier build had relaxed. Since the spectrum nears the absorption edge of a shell in those datasets' cores, the DFT code then generated new datasets on the fly, with more valence electrons, and repeated the SCF. The spectrum is from those. The spectrum's ε₁ includes, at each photon energy, the part from the empty bands above those that are summed, and from the atoms' cores where their datasets allow that.", "The free electrons' plasma energy is 5.96 eV (5.4 across c and 6.9 along c). The plasmon is given for light polarised along c, where the crystal conducts best. That polarisation's ε₁ first rises through zero at 1.82 eV, but with an ε₂ of 20 that is too damped to count as a plasmon. The lowest zero that is sharp, or has little loss, is the plasmon at 21.70 eV.", "Up to 8 eV, the mean ε₂ of the transitions between bands has a local peak of 21 at 5.3 eV. For light polarised along c, the ε₂ of the transitions between bands is already over 1 at 0.3 eV, the lowest energy that is looked at, so no onset is given. A clear window, in which it stays under 1 just above the plasmon, is looked for only where the plasmon lies under 5 eV.", "The absorption of a small sphere of it in water has no strong, clear peak between 0.5 and 5 eV, but rises to 26 μm² per μm³ by 5 eV. The sphere's plasmon needs ε₁ near −3.5 and a small ε₂.", "From 3.63 eV to 3.83 eV, ε₁ is negative for one polarisation and positive for another, and that is the widest of several such stretches. But to count as hyperbolic it has to be larger in size than ε₂ in both, and no such range is 0.05 eV wide. Within that stretch it comes nearest at 3.72 eV, where ε is 0.60 + 16i across c and −0.24 + 16i along c.", "ε₁ only grazes zero at the plasmon of 21.70 eV, so a small change in ε₁ would remove that crossing. At energies just above the plasmon it stays under 0.03, and it turns negative again at 22.13 eV. Its widest positive stretch after that is from 22.34 eV to the spectrum's end, at 24.00 eV."]}, "run_times": {"this_property": ["r²SCAN single point with independent-particle optics (9 atoms, 375 k-points, 93 empty bands, k·p interpolation between the k-points): 93 s on 16 vCPUs (Intel Xeon)."]}}